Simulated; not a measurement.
{"film": "densified amorphous SiO₂", "guest": "Ti", "charge": "0", "method": "Plane-wave PAW DFT in our DFT code, at Γ, in fixed periodic cells with one added atom of the guest. Many starts were proposed by a learned potential, and r²SCAN found every structure here, with a cutoff of 330 eV, coarse grids and a held total spin. Energies are single points at those structures, with a free spin and the program's search for lower electronic states, in r²SCAN, r²SCAN+rVV10 and PBEsol at 570 eV, and in HSE06 and DD-PBE0 at 510 eV. (The cutoffs are smooth, and the program's warnings quote their upper ends, 10% higher.) Another method may prefer another site, spin or path than r²SCAN's. DD-PBE0 is PBE0 with 1/ε∞ of exact exchange, here 0.43. A full shell with a wide gap was tested for a magnetic state only in r²SCAN. There is no spin–orbit coupling, and no thermal or zero-point term. A cell's highest filled and lowest empty Kohn–Sham levels are given where they lie at the guest, shifted for its images, which can put them outside the gap.", "cells": "The film is modelled by 5 periodic cells, with no surface, which were chosen from 12 for a low energy and a wide gap. Each was built from chosen groups, with no dangling bond, by Wooten, Winer and Weaire's bond switching on our own rough springs, at a chosen 2.7 g/cm³, so its chemistry is assumed, and a deposited film has more defects. The learned potential PET-MAD-S 1.6 then relaxed each, with or without a brief anneal, and kept whichever of 40 or more local disturbances lowered it, and r²SCAN+rVV10 relaxed it to zero stress. This record uses 2 of them.", "check_against_measurements": "This film and charge haven't been checked. In the method's main check, which it missed, singly charged ions' barriers in SiO₂ and As₂Se₃ were about a quarter too low. Six looser comparisons were from 56% too low to 31% too high, and four disputed or doubtful measurements were missed by factors of 2 to 9.", "known_errors": "Cells' barriers scatter by a median 21% of their mean. A missed chain leaves a barrier too high, and a missed site too low. Searched twice as hard from another seed, 11 barriers under 2.8 eV moved by a mean of 7% (37% at worst). Higher ones are usually too high: 11 moved by a mean of 12% (39% at worst), mostly downwards. The RPA, at r²SCAN's structures, differed from 113 full shells' barriers by a mean of 4%, and VASP's r²SCAN from 14 barriers by 1%. In cells four times as large, 9 barriers at charge +1 moved by a mean of 1.4%, and 3 other saddles weren't found again. Real films have rarer and deeper traps, and other defects, than a few small cells do.", "film_alone": {"atoms_in_a_cell": {"Si": 40, "O": 80}, "density_g_per_cm3": 2.57, "r²SCAN_permittivity_at_Γ_as_a_median_of_three_cells": {"static": 4.32, "optical": 2.33}, "gap_at_Γ_eV": {"r²SCAN": 6.37, "r²SCAN+rVV10": 6.26, "PBEsol": 5.62, "HSE06": 7.54, "DD-PBE0": 10.23}}, "definitions": "A cell's barrier is the highest top on the lowest chain of hops found that takes the guest from its lowest site to a site at least 10 Å away, and counts from the lowest site. The search, in r²SCAN, pulled the guest from the low sites in many directions, ran elastic bands between some of them, converged the saddles that mattered, and relaxed to both sides of each. The other methods were run only at the first site and r²SCAN's one or two highest tops, so they can miss their own highest. It's that atom's own barrier, with no field and no other defect. The charge is the whole cell's, and the barrier has no correction for its images. The film's strain energy is that of its atoms as they stand, with the guest taken away, over the untouched film. Its lasting change compares the last site with the first, each emptied and relaxed. Two of the film's atoms count as bonded up to 0.33 Å over their covalent radii's sum, unless both are Si, Ge, B or P and they share two or more N, O or C neighbours. A bond is listed as broken or made only if their distance also changes by over 0.5 Å, and a metal's contacts with metals, Si or Ge aren't listed.", "this_charge's_mean_energy_over_the_stablest_at_mid-gap_eV": {"r²SCAN": 0.96, "HSE06": 1.63}, "mean_barrier_eV": {"r²SCAN": 2.85, "r²SCAN+rVV10": 2.81, "PBEsol": 2.56, "HSE06": 3.11, "DD-PBE0": 3.43}, "methods_spread_percent_of_r²SCAN's": 31, "methods_agree_on_the_cells'_order": true, "rates": {"about": "log₁₀ of the rate a second of such a move, from each method's mean barrier, with an assumed prefactor of 10¹³ a second, no field, and the film and the charge unchanged. An error of 0.2 eV is 1.5 powers of ten at 400 °C.", "100 °C": {"r²SCAN": -25.5, "r²SCAN+rVV10": -25.0, "PBEsol": -21.6, "HSE06": -29.0, "DD-PBE0": -33.3, "r²SCAN's_slowest_and_fastest_cells": [-27.5, -23.6]}, "400 °C": {"r²SCAN": -8.3, "r²SCAN+rVV10": -8.0, "PBEsol": -6.2, "HSE06": -10.3, "DD-PBE0": -12.7, "r²SCAN's_slowest_and_fastest_cells": [-9.5, -7.3]}}, "by_cell": {"cell 1": {"search": "7 paths that a learned potential proposed, 638 pulls (51 of them drawing together atoms of the film that had lost a bond) and 26 bands met 235 sites and 53 converged saddles, in 21,767 force calls, of which the last 7,441 gained little or nothing.", "barrier_eV": {"r²SCAN": 3.0, "r²SCAN+rVV10": 2.92, "PBEsol": 2.89, "HSE06": 3.27, "DD-PBE0": 3.61}, "r²SCAN": {"lowest_site": {"film's_bonds_changed": {"broken": {"Si–O": 1}}, "neighbours_Å": "O 1.91, O 2.23, O 2.36, O 2.48, Si 2.51", "guest's_Bader_charge_e": 1.46, "cell's_moment_μB": 2.0, "guest's_Hirshfeld_moment_μB": 1.65, "highest_filled_level": {"over_the_film's_valence_edge_eV": 4.74, "share_on_the_guest": 0.76}, "lowest_empty_level": {"over_the_film's_valence_edge_eV": 5.91, "share_on_the_guest": 0.73}, "film's_strain_energy_eV": 6.06, "atoms_within_3.6_Å_of_the_guest_xyz": "O -0.18 0.34 -1.88; O -2.12 0.61 0.33; O 1.13 1.88 0.88; O -0.94 -0.48 2.25; Si 2.36 -0.85 0.18; Si -2.46 -0.21 1.70; O -0.88 2.87 -0.40; Si 1.00 0.09 -2.92; Si -2.31 2.21 -0.07; Si 0.65 3.19 0.00; O -1.05 -3.12 0.38; O 2.97 0.07 1.52; Si 2.55 1.59 1.72; O 2.48 -2.40 0.71; O 1.55 -1.45 -2.85"}, "highest_top": {"distance_from_the_lowest_site_Å": 5.3, "film's_bonds_changed_since_then": {"made": {"Si–O": 1}}, "neighbours_Å": "O 2.26, O 2.30, O 2.32, O 2.33", "guest's_Bader_charge_e": 0.96, "cell's_moment_μB": 2.0, "guest's_Hirshfeld_moment_μB": 2.4, "film's_strain_energy_eV": 1.03, "atoms_within_3.6_Å_of_the_guest_xyz": "O 0.93 -0.52 1.99; O -1.57 -0.64 -1.55; O 2.28 -0.41 -0.08; O -2.16 0.52 0.71; Si 2.13 -1.38 1.24; Si -2.81 0.03 -0.72; O 1.85 -0.49 -2.67; Si 3.02 -0.54 -1.55; O -1.43 -1.11 2.94; Si 0.05 -0.69 3.38; O 1.79 -2.87 0.78; O 1.91 2.57 -1.49"}, "hops": [{"top_eV": 2.6, "neighbours_at_the_top_Å": "O 1.92, O 2.30, O 2.37, O 2.51", "next_site_eV": 0.35, "neighbours_there_Å": "O 1.89, O 2.26, O 2.35, Si 2.51, O 2.75", "guest_moves_Å": 1.5, "film's_largest_move_Å": 2.3, "lesser_sites_passed": 1}, {"top_eV": 1.63, "neighbours_at_the_top_Å": "O 2.14, O 2.30, O 2.36, Si 2.45, O 2.69", "next_site_eV": 1.16, "neighbours_there_Å": "O 1.95, O 2.34, Si 2.48, O 2.50, O 2.56, O 2.78", "guest_moves_Å": 3.3, "film's_largest_move_Å": 0.8, "lesser_sites_passed": 2}, {"top_eV": 3.0, "neighbours_at_the_top_Å": "O 2.26, O 2.30, O 2.32, O 2.33", "next_site_eV": 0.98, "neighbours_there_Å": "O 1.88, O 2.33, O 2.38, O 2.40, Si 2.53", "guest_moves_Å": 4.6, "film's_largest_move_Å": 1.2, "lesser_sites_passed": 3}, {"top_eV": 2.86, "neighbours_at_the_top_Å": "O 2.29, O 2.29, O 2.41, O 2.45, Si 2.79", "next_site_eV": 1.37, "neighbours_there_Å": "O 2.23, O 2.24, O 2.27, O 2.32, Si 2.65", "guest_moves_Å": 2.4, "film's_largest_move_Å": 1.5}, {"top_eV": 2.34, "neighbours_at_the_top_Å": "O 1.97, O 2.18, O 2.26, O 2.48, O 2.59", "next_site_eV": 0.57, "neighbours_there_Å": "O 1.88, O 1.91, O 2.28, O 2.32, O 2.33, O 2.56", "guest_moves_Å": 3.9, "film's_largest_move_Å": 0.9, "lesser_sites_passed": 1}, {"top_eV": 1.56, "neighbours_at_the_top_Å": "O 1.98, O 2.03, O 2.17, O 2.22, O 2.32, O 2.37", "next_site_eV": 1.42, "neighbours_there_Å": "O 2.03, O 2.16, O 2.18, O 2.19, O 2.32, O 2.38, O 2.51", "guest_moves_Å": 2.4, "film's_largest_move_Å": 1.1, "lesser_sites_passed": 1}], "film's_bonds_changed_at_the_end": {"broken": {"Si–O": 1}, "made": {"Si–O": 1}}, "lasting_change_in_the_film_eV": 0.0}}, "cell 2": {"search": "8 paths that a learned potential proposed, 228 pulls (57 of them drawing together atoms of the film that had lost a bond) and 11 bands met 151 sites and 30 converged saddles, in 8,258 force calls, of which the last 3,709 gained little or nothing.", "barrier_eV": {"r²SCAN": 2.71, "r²SCAN+rVV10": 2.69, "PBEsol": 2.23, "HSE06": 2.95, "DD-PBE0": 3.25}, "r²SCAN": {"lowest_site": {"film's_bonds_changed": {"broken": {"Si–O": 1}}, "neighbours_Å": "O 1.89, O 2.30, O 2.37, Si 2.57, O 2.61", "guest's_Bader_charge_e": 1.42, "cell's_moment_μB": 2.0, "guest's_Hirshfeld_moment_μB": 1.68, "highest_filled_level": {"over_the_film's_valence_edge_eV": 4.63, "share_on_the_guest": 0.8}, "lowest_empty_level": {"over_the_film's_valence_edge_eV": 6.06, "share_on_the_guest": 0.73}, "film's_strain_energy_eV": 6.43, "atoms_within_3.6_Å_of_the_guest_xyz": "O 1.11 -0.13 -1.52; O -1.75 0.27 -1.46; O -2.15 0.31 0.93; Si 0.38 2.46 0.64; O 1.48 -1.49 1.56; O -0.58 -0.69 2.81; Si -3.05 0.45 -0.44; Si -1.83 0.29 2.54; Si 2.46 0.39 -2.17; O -1.19 3.09 0.89; Si 0.91 -1.25 3.09; Si -1.57 0.20 -3.09"}, "highest_top": {"distance_from_the_lowest_site_Å": 9.2, "film's_bonds_changed_since_then": {"made": {"Si–O": 1}}, "neighbours_Å": "O 2.29, O 2.30, O 2.34, O 2.40, O 2.48, Si 2.48, Si 2.64, O 2.82", "guest's_Bader_charge_e": 1.1, "cell's_moment_μB": 2.0, "guest's_Hirshfeld_moment_μB": 1.57, "highest_filled_level": {"over_the_film's_valence_edge_eV": 4.82, "share_on_the_guest": 0.83}, "film's_strain_energy_eV": 2.43, "atoms_within_3.6_Å_of_the_guest_xyz": "O -1.91 -0.22 1.26; O 0.04 -0.74 -2.18; O -0.15 1.47 1.82; O -1.83 1.08 -1.12; O 0.66 -1.94 1.40; Si -2.42 -0.35 -0.42; Si 1.40 1.88 1.21; O 2.47 0.59 1.23; Si -1.18 0.45 2.55; O 2.35 0.07 -1.84; O -2.41 -1.55 -1.63; Si -1.07 -1.93 -2.49; Si 1.37 -0.33 -3.07; O -0.26 -0.64 3.34; Si 1.93 -2.82 0.86; O 2.05 2.93 0.08"}, "hops": [{"top_eV": 2.41, "neighbours_at_the_top_Å": "O 1.84, O 1.88, O 2.15, O 2.39, O 2.66, O 2.79", "next_site_eV": 1.57, "neighbours_there_Å": "O 1.85, O 1.90, O 2.11", "guest_moves_Å": 1.9, "film's_largest_move_Å": 1.6, "lesser_sites_passed": 2}, {"top_eV": 2.47, "neighbours_at_the_top_Å": "O 1.88, O 2.10, O 2.25, O 2.37", "next_site_eV": 0.18, "neighbours_there_Å": "O 1.88, O 1.89, O 2.15, O 2.29, Si 2.53", "guest_moves_Å": 1.7, "film's_largest_move_Å": 2.0, "lesser_sites_passed": 5}, {"top_eV": 1.25, "neighbours_at_the_top_Å": "O 1.89, O 2.05, O 2.21, O 2.31, Si 2.48", "next_site_eV": 0.42, "neighbours_there_Å": "O 1.97, O 2.36, O 2.44, O 2.49, O 2.52, Si 2.59", "guest_moves_Å": 2.8, "film's_largest_move_Å": 2.0, "lesser_sites_passed": 4}, {"top_eV": 2.71, "neighbours_at_the_top_Å": "O 2.29, O 2.30, O 2.34, O 2.40, O 2.48, Si 2.48, Si 2.64, O 2.82", "next_site_eV": 1.57, "neighbours_there_Å": "O 1.85, O 1.91, O 2.30, Si 2.50, O 2.77", "guest_moves_Å": 3.2, "film's_largest_move_Å": 1.3, "lesser_sites_passed": 9}, {"top_eV": 2.33, "neighbours_at_the_top_Å": "O 1.84, O 1.91, O 2.17, Si 2.56", "next_site_eV": 0.94, "neighbours_there_Å": "O 1.85, O 1.87, O 1.88, Si 2.49", "guest_moves_Å": 1.8, "film's_largest_move_Å": 1.2}, {"top_eV": 2.34, "neighbours_at_the_top_Å": "O 1.85, O 1.90, Si 2.33, O 2.48, O 2.54, O 2.85", "next_site_eV": 0.0, "neighbours_there_Å": "O 1.89, O 2.30, O 2.37, Si 2.57, O 2.61", "guest_moves_Å": 3.0, "film's_largest_move_Å": 2.1, "lesser_sites_passed": 5}], "film's_bonds_changed_at_the_end": "none", "lasting_change_in_the_film_eV": 0.0}}}, "doubts": ["Some of these results are doubtful; see the notes after them."], "notes_on_the_results": {"doubts": ["At the highest top in cell 1, in r²SCAN, r²SCAN+rVV10, PBEsol, HSE06 and DD-PBE0, an electron lies in the film, away from the guest.", "In the single step over the highest top in cell 1, one of the film's atoms moves 0.5 Å, and the guest only 0.1 Å. That may be what frees the guest, or a lower chain may avoid it."]}, "run_times": ["further relaxations at one charge, in r²SCAN at the searches' cutoff, in our DFT code, 2 runs (121 atoms): 129 to 147 s each on one H100.", "a stretch of the search for hops, in r²SCAN at the searches' cutoff, in our DFT code, 5 runs (121 atoms): 1,154 to 2,968 s each on one H100.", "searches for saddles and their ends with a learned potential, and not DFT, 4 runs (121 atoms): 336 to 775 s each on one shared H100.", "saddles from proposed paths, in r²SCAN at the searches' cutoff, in our DFT code, 2 runs (121 atoms): 359 to 388 s each on one H100.", "bands that could complete a lower chain, in r²SCAN at the searches' cutoff, in our DFT code, 3 runs (121 atoms): 60 to 113 s each on one H100.", "single points in r²SCAN, with the search for lower states, in our DFT code, 6 runs (120 to 121 atoms): 230 to 886 s each on 8 vCPUs (AMD EPYC 9755).", "single points in r²SCAN, then r²SCAN+rVV10, then PBEsol, with the search for lower states, in our DFT code, 5 runs (121 atoms): 254 to 321 s each on 8 vCPUs (AMD EPYC 9755).", "single points in HSE06, then DD-PBE0, with the search for lower states, in our DFT code, 5 runs (121 atoms): 42 to 52 s each on one H100.", "relaxations of the film with the guest taken out, in r²SCAN at the searches' cutoff, in our DFT code, 2 runs (120 atoms): 217 to 255 s each on 4 vCPUs (AMD EPYC 9755)."]}